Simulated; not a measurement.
{"compound": "Ni(C9H21Si2)2", "formula": "C18H42NiSi4", "g_per_mol": 429.6, "ligands_with_charges_guessed_from_their_bond_lengths": {"C9H21Si2": "C[Si](C)(C)C=C[CH-][Si](C)(C)C, bound by 3 C"}, "crystal": "The start is a measured structure (at 173 K, 2005, doi:10.1021/ja044308s; COD 4100056). Some of its sites were disordered, and only one of each was kept. As it's used here, it's in P2_1/c and is made of molecules, with 4 C18H42NiSi4 in a primitive cell.", "method": "Plane-wave PAW DFT in VASP 6.6.1, at 520 eV, without spin–orbit coupling. rev-vdW-DF2 relaxed the crystal, with its cell and in its starting symmetry unless a mode at Γ proved clearly unstable, and the free molecule. r²SCAN-D4, r²SCAN+rVV10 and, in all but the dearest crystals, PBE0-D4 are single points on those structures. The compound is taken to stay this crystal and to evaporate whole: melting, other crystal forms, the loss of a ligand and decomposition weren't calculated, so a value doesn't show that it can be sublimed. Each molecule is in a cube that keeps it over 9 Å from its images, with a dipole correction. The crystal's k-mesh is 2×2×1 for its energies, in a primitive cell of 10.1×12.2×20.8 Å, and repeats over at least 10.5 Å for its relaxation. PBE0's exact exchange is cut off at 7 Å in both phases. No larger or smaller molecule was tried in the vapour. Its vibrations weren't calculated, so it has no vapour pressure, and the crystal's stability is untested.", "known_errors": ["In a check against measurements, rev-vdW-DF2 met our marks for enthalpies and temperatures, but missed our mark for changes between like compounds. They're mostly halides, carbonyls, cyclopentadienyls and β-diketonates, with no amide or alkoxide. Some vibrations, single points and gases' shapes were redone after its first scores.", "On 69 measured crystals the enthalpy's mean error was 13% in rev-vdW-DF2, 13% in r²SCAN-D4, 19% in r²SCAN+rVV10 and 11% in PBE0-D4, with biases of +8%, +3%, +17% and +3%. Part of that is the measurements', as two of one compound differ by 13% on average, in the 39 that have several. In rev-vdW-DF2 the change between 92 like pairs was off by 14 kJ/mol (81% of its mean size), with the right sign in 40 of the 53 changes of 10 kJ/mol or more.", "On 29, the kelvins at which a measured pressure is reached were off by 8%, 12%, 8% and 12%, in that order of methods, and the pressures by a mean 1.0, 1.6, 1.0 and 1.7 powers of ten. For the 16 metal-organics, hypothetical packings included, log10 of the calculated pressure over the measured one averaged +1.2, +1.9, +0.1 and +2.4, and 9 M(acac)3's entropies of sublimation were 12 to 20% too high, which r²SCAN+rVV10's high enthalpies offset.", "Hypothetical packings were off by 24% in 25 enthalpies and 15% in 6 temperatures, in rev-vdW-DF2. The worst temperature, ZrBr4's, was off by -44%.", "A second DFT program, our DFT code, repeated 44 early crystals' static energies on the same structures. It differed by a mean 1.5% in r²SCAN+rVV10, but was always lower in rev-vdW-DF2: by 4 to 7% for compounds with carbon, and by up to 18% for halides.", "In small crystals, 680 eV (six tested) or finer grids (five) moved the static energies by 0.6% at most. Another 3 Å on the least vacuum and the mesh's least repeat (eleven) moved them by up to 0.3%, or 2% in SbI3. A larger cell for the vibrations moved six crystals' entropies by up to 1.6%, and their lowest optical modes by up to 7%, but in 39 whose first cell had forces of over 0.04 eV/Å it moved the entropy by up to 6%, and in 17 of those a low mode by 10 to 58%. ", "For a random 30 early molecules of over 35 atoms, a longer search of the gas's shapes, from another seed, gained at most 0.6 kJ/mol (0.3% of the static energy). "], "spin": {"net_unpaired_electrons": "0", "about": "No other spin of the crystal's own molecule was calculated."}, "sublimation": [{"change": "Ni(C9H21Si2)2, crystal → Ni(C9H21Si2)2, gas", "static_energy_kJ_per_mol": {"rev-vdW-DF2": 127.6, "r²SCAN-D4": 110.9, "r²SCAN+rVV10": 125.0, "PBE0-D4": 111.0, "range": "16.7 kJ/mol, 14% of their mean size"}, "enthalpy_at_298_K_kJ_per_mol_guessed_as_2RT_less": {"rev-vdW-DF2": 122.6, "r²SCAN-D4": 105.9, "r²SCAN+rVV10": 120.1, "PBE0-D4": 106.0, "range": "16.7 kJ/mol, 15% of their mean size"}}], "parts_of_the_first_static_energy_kJ_per_mol": {"parting_the_rigid_molecules_in_rev-vdW-DF2": 131.6, "their_relaxing_in_the_gas_in_rev-vdW-DF2": -4.1, "the_D4_term_of_r²SCAN-D4": 83.3, "the_D4_term_of_PBE0-D4": 131.2}, "in_rev-vdW-DF2": {"mean_bonds_Å": {"measured": {"Ni–C": 2.019}, "relaxed_crystal": {"Ni–C": 2.009}, "gas": {"Ni–C": 2.013}}, "crystal": {"density_g_per_cm3": 1.122, "short_contacts_between_molecules_Å": {"C···H": 2.7, "H···H": 2.18, "C···C": 3.48}, "space_group": "P2_1/c", "hall_symbol": "-P 2ybc", "cell_Å_and_degrees": [12.218, 10.137, 20.828, 90.0, 99.655, 90.0], "fractional_sites": "Ni 0.8222 0.1394 0.5938; Si 0.5969 0.2199 0.6766; Si 0.7766 0.3144 0.4661; Si 0.7212 0.8187 0.6154; Si 0.0737 0.1453 0.6533; C 0.5560 0.3955 0.6911; C 0.6874 0.1589 0.7532; C 0.4671 0.1183 0.6551; C 0.7079 0.1548 0.4353; C 0.9011 0.3422 0.4253; C 0.6718 0.4511 0.4450; C 0.6502 0.7985 0.6883; C 0.6158 0.8575 0.5408; C 0.7891 0.6572 0.6005; C 0.1687 0.2570 0.6155; C 0.1517 0.0049 0.6994; C 0.0112 0.2459 0.7143; C 0.7622 0.3155 0.6068; C 0.8963 0.9725 0.5797; C 0.6739 0.2241 0.6060; C 0.8276 0.3211 0.5564; C 0.8311 0.9498 0.6291; C 0.9737 0.0781 0.5820; H 0.5082 0.4373 0.6461; H 0.6300 0.4578 0.7056; H 0.5047 0.4021 0.7297; H 0.7189 0.0583 0.7479; H 0.6405 0.1587 0.7941; H 0.7594 0.2249 0.7666; H 0.4121 0.1642 0.6137; H 0.4210 0.1133 0.6962; H 0.4836 0.0166 0.6408; H 0.6788 0.1621 0.3823; H 0.6352 0.1312 0.4580; H 0.7660 0.0709 0.4440; H 0.8760 0.3573 0.3724; H 0.9577 0.2566 0.4320; H 0.9488 0.4297 0.4452; H 0.6431 0.4553 0.3919; H 0.5987 0.4346 0.4688; H 0.7069 0.5482 0.4607; H 0.6082 0.8895 0.6996; H 0.7095 0.7705 0.7321; H 0.5870 0.7197 0.6791; H 0.5671 0.9462 0.5479; H 0.5579 0.7741 0.5286; H 0.6567 0.8756 0.4983; H 0.7269 0.5776 0.5917; H 0.8524 0.6282 0.6423; H 0.8307 0.6628 0.5575; H 0.2125 0.2022 0.5816; H 0.2322 0.3043 0.6521; H 0.1203 0.3363 0.5875; H 0.0932 0.9327 0.7143; H 0.2053 0.0412 0.7439; H 0.2044 0.9527 0.6697; H 0.9760 0.3392 0.6929; H 0.0769 0.2709 0.7557; H 0.9454 0.1928 0.7340; H 0.7934 0.3658 0.6531; H 0.8703 0.9232 0.5324; H 0.6278 0.1938 0.5582; H 0.9047 0.3789 0.5690; H 0.8679 0.9754 0.6796; H 0.0002 0.0987 0.5351"}, "gas": {"Ni(C9H21Si2)2": {"search": "The learned potential OrbMol-v2 relaxed 32 shaken starts, with any groups turned, and no other isomer tried. DFT relaxed the shape that it has in the crystal's start, and the potential's lowest. They ended within 0.3 kJ/mol.", "ligand_atoms_at_bonding_distance": "Ni has 6 C", "dipole_D": 0.34, "structure_Å": "Ni 0.306 -0.141 0.171; Si -2.868 1.263 0.984; Si 2.390 1.596 1.766; Si -0.929 0.489 -3.112; Si 1.071 -3.194 0.174; C -3.483 1.704 2.714; C -3.571 -0.425 0.532; C -3.457 2.602 -0.200; C 2.474 2.405 0.064; C 4.051 0.779 2.111; C 2.046 2.946 3.038; C -2.790 0.281 -3.301; C -0.458 2.285 -2.790; C -0.117 -0.043 -4.732; C -0.641 -3.252 0.964; C 2.333 -3.725 1.467; C 1.083 -4.390 -1.283; C -0.322 0.388 1.961; C 1.106 -0.749 -1.522; C -0.994 1.216 1.022; C 1.093 0.247 1.976; C -0.292 -0.622 -1.743; C 1.639 -1.508 -0.444; H -3.094 2.684 3.035; H -3.159 0.958 3.456; H -4.584 1.751 2.746; H -3.236 -0.754 -0.464; H -4.673 -0.409 0.535; H -3.248 -1.188 1.259; H -3.081 3.588 0.120; H -4.558 2.655 -0.208; H -3.123 2.438 -1.235; H 3.267 3.174 0.072; H 1.534 2.901 -0.222; H 2.724 1.677 -0.723; H 4.076 0.336 3.119; H 4.876 1.506 2.043; H 4.254 -0.027 1.387; H 2.800 3.749 2.986; H 1.056 3.399 2.866; H 2.052 2.538 4.061; H -3.169 0.911 -4.123; H -3.347 0.548 -2.392; H -3.035 -0.765 -3.548; H -0.887 2.656 -1.847; H -0.807 2.938 -3.606; H 0.637 2.393 -2.723; H -0.352 -1.093 -4.967; H 0.980 0.048 -4.677; H -0.462 0.578 -5.574; H -0.701 -2.611 1.857; H -0.854 -4.287 1.280; H -1.442 -2.944 0.274; H 3.349 -3.763 1.042; H 2.099 -4.725 1.867; H 2.351 -3.021 2.316; H 0.377 -4.060 -2.063; H 0.793 -5.407 -0.972; H 2.083 -4.446 -1.743; H -0.922 -0.346 2.523; H 1.775 -0.048 -2.044; H -0.461 2.114 0.673; H 1.458 -0.599 2.578; H -0.926 -1.474 -1.450; H 2.706 -1.323 -0.244"}}}, "run_times": ["r²SCAN single point on a molecule, to choose its spin, in VASP (65 atoms): 110 s on 16 vCPUs (AMD EPYC).", "rev-vdW-DF2 relaxation of a crystal and its cell in VASP (260 atoms): 2,091 s on 32 vCPUs (AMD EPYC).", "single points on a crystal, up to r²SCAN+rVV10, in VASP (260 atoms): 807 s on 32 vCPUs (Intel Xeon).", "single points on a crystal, up to PBE0, in VASP (260 atoms): 7,575 s on 32 vCPUs (AMD EPYC).", "rev-vdW-DF2 single point on a molecule in its crystal's shape, in VASP (65 atoms): 238 s on 16 vCPUs (AMD EPYC).", "a search of a molecule's shapes, with the learned potential OrbMol-v2 (65 atoms): 156 s on 8 vCPUs (AMD EPYC).", "rev-vdW-DF2 relaxation of a molecule in VASP, 2 runs (65 atoms): 1,401 to 2,011 s each on 16 vCPUs (AMD EPYC).", "single points on a molecule, up to r²SCAN+rVV10, in VASP (65 atoms): 708 s on 16 vCPUs (AMD EPYC).", "single points on a molecule, up to PBE0, in VASP (65 atoms): 797 s on 16 vCPUs (AMD EPYC)."]}